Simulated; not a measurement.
{"formula": "BeZnSn2As4", "space_group": "I-4", "property": "point defect", "of": {"defect": "C on As's site"}, "method": {"name": "DD-RSH-CAM supercell at one k-point, with the atoms held where r²SCAN left them after a search in PBEsol, and corrected for its size", "program": "VASP 6.6.1, with our DFT code for the band gap and the permittivities, and pydefect 0.10.1 for the correction", "known_error": "Four deep acceptors' levels were 0.4 to 1.2 eV deeper than measured."}, "notes": ["Charges from +1 to −1 were calculated, in a supercell of 48 atoms whose images lie 10.7 Å apart. There, at one mean-value k-point, away from Γ, VASP relaxed seven defect structures with PBEsol, and then, with r²SCAN, the best at each charge that the defect held. A relaxation stops, often at its first step in the second functional, once it is predicted to gain under 4 meV more in the first or 8 meV in the second, and that gain is counted. One that runs out of steps may have up to 50 meV left. The size correction (after Kumagai and Oba) uses a static permittivity of 14.3 to 14.4 by axis.", "Only the nearest neighbours are listed, so longer bonds may be left out.", "A shallow level's depth isn't the hybrid's own, since the model takes its mass and permittivity from the study in r²SCAN.", "The remaining notes are on the crystal's structure and ground state.", "With spin–orbit coupling a gap in r²SCAN is usually too narrow, so it needn't be nearer the real one than the gap without."], "caution": "Some of these results are doubtful; see the notes after them.", "structure": {"cell": {"a": 5.73, "c": 11.554}, "sites": [["Be", "2a", 0, 0, 0], ["Zn", "2c", 0, 0.5, 0.25], ["Sn", "2b", 0, 0, 0.5], ["Sn", "2d", 0, 0.5, 0.75], ["As", "8g", 0.2119, 0.2362, 0.1197]], "relaxed_in": "r²SCAN", "starting_structure": "a calculated one from the Open Quantum Materials Database"}, "values": {"host_band_gap_eV": 1.22, "stable_charges": [0, -1], "transition_levels": [{"charges": "0/-1", "above_valence_band_eV": 0.03, "below_conduction_band_eV": 1.19, "kind": "shallow acceptor"}]}, "ground_state": {"method": "r²SCAN", "program": "our DFT code", "energy_above_hull_meV_per_atom": 5, "magnetic_order": "none"}, "notes_on_the_results": {"notes": ["VASP then ran DD-RSH-CAM on two of the defect's structures and on the perfect cell, with the atoms held. Those are the states that were stable in r²SCAN or might become so, and the hybrid hasn't tested any other charge. The valence-band top is the perfect cell's highest level, moved by r²SCAN's step from its k-point to the true top, and the gap of 1.2 eV is DD-RSH-CAM's by our DFT code. These values leave out spin–orbit coupling, which narrows the ground state's gap by 0.11 eV. DD-RSH-CAM's share of exact exchange falls from 100% at short range to 8% at long range, which is the inverse of the crystal's electronic permittivity, and is half way between at 0.4 Å.", "As the Fermi level rises through the gap, the defect's charge goes from 0 to −1. (0/−1) is shallow: no deeper state of its hole was found, and a hydrogen-like model with a calculated band mass of 0.39 free-electron masses binds it by roughly 0.026 eV. No positive state was found to be stable in the gap.", "Counting from the valence-band top, the study from r²SCAN's energies, in HSE06's gap of 1.2 eV, has (0/−1) shallow, about 0.026 eV from the valence-band top by a hydrogen-like model.", "At a charge of −1, it has 1 Be at 1.82 Å, 1 Zn at 2.06 Å and 2 Sn at 2.21 Å, where As had 1 Be at 2.28 Å, 1 Zn at 2.45 Å and 2 Sn at 2.62 Å.", "In DD-RSH-CAM some of the charge is in a band at a charge of 0, so that state is left out.", "These further numbers aren't settled. A state at a charge of 0 isn't counted, since some of the charge is in a band. If it is counted, then by DD-RSH-CAM's own states, at 0 and −1, (0/−1) lies 0.14 eV inside the valence band. The energy of so spread a hole depends on the cell. At its one k-point, the perfect crystal's highest filled level lies 0.49 eV below the valence-band top, and the hole gains up to 0.15 eV by exchange with itself.", "The remaining notes are on the crystal's structure and ground state.", "At its size, the gap in r²SCAN is typically 20 to 40% too narrow, by our tests, and can be under half the real one."]}, "run_times": {"this_property": ["Our DFT code, r²SCAN DFPT permittivity and Born charges with their ground state (8 atoms, 200 k-points, further k-points of its own for the field's response): 72 s on 16 vCPUs (AMD EPYC).", "Our DFT code, RPA@r²SCAN dielectric matrix at one q-point with its ground state (8 atoms, 4 k-points, 791 empty bands, 150 eV screening cutoff): 13 s on 16 vCPUs (AMD EPYC).", "Our DFT code, DD-RSH-CAM single point (8 atoms, 75 k-points): 41 s on 16 vCPUs (AMD EPYC).", "Our DFT code, DD-RSH-CAM's screened stand-in single point with band energies (8 atoms, 75 k-points, bands at 2 k-points): 77 s on 16 vCPUs (AMD EPYC).", "Our DFT code, r²SCAN single point (8 atoms, 4×4×4 k-mesh): 10 s on 4 vCPUs (Intel Xeon Platinum 8488C).", "Our DFT code, HSE06 single point with band energies (8 atoms, 75 k-points, bands at 2 k-points): 56 s on 16 vCPUs (AMD EPYC).", "Our DFT code, r²SCAN single point with band energies (8 atoms, 5×5×5 k-mesh, bands at 4 k-points): 11 s on 4 vCPUs (Intel Xeon Platinum 8488C).", "Our DFT code, r²SCAN DFPT Γ-point phonons, permittivity and Born charges with their ground state (8 atoms, 200 k-points, further k-points of its own for the field's response): 5.3 min on 4 vCPUs (Intel Xeon 6975P-C).", "pydefect, finite-size charge corrections, 7 runs: 2 to 3 s each on 4 vCPUs, summing to 17 s.", "Its runs, timed or not, include those on the perfect crystal, and the semilocal search for the defect's structures."]}}